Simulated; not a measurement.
{"formula": "FeNpO4", "space_group": "P2_1/c", "property": "Bader charges", "method": {"name": "r²SCAN+U (U = 2.5 eV on Fe and 1 eV on Np), with Bader's analysis of the density", "program": "our DFT code", "known_error": "In our tests on over 100 crystals, our DFT code's and VASP's mean charges of an element differed by 0.01 e in the median, and by about 0.3 e at most, in perchlorates, where our DFT code's match a calculation with all the electrons."}, "notes": ["Sites are numbered by element in the order of the structure's list, and are given only where an element's atoms differ by 0.05 e or more.", "A Bader charge is not an oxidation state: in a salt it's usually smaller, and in an alloy it also counts how the atoms share the space.", "Our own script averages the atoms' charges, and gives any maximum of the density on a bond between two like atoms of a non-metal or metalloid to those atoms.", "The values leave out spin–orbit coupling.", "The remaining notes are on the crystal's structure and ground state.", "The ground state's moments on neptunium are the spins alone, without the orbital moments that spin–orbit coupling brings. The real moments on neptunium, and their order, may be quite different, or they may vanish.", "In our tests on oxides, the gap in r²SCAN with a U missed measured ones by 0.5 eV on average, and was about as often too wide as too narrow.", "With spin–orbit coupling a gap in r²SCAN+U is usually too narrow, so it needn't be nearer the real one than the gap without.", "r²SCAN+U can choose the wrong magnetic order, or give one to a crystal that really has none."], "values": {"mean_charges_e": {"Fe": 1.58, "Np": 2.85, "O": -1.11}, "charges_of_unlike_sites_e": {"O1": -1.08, "O2": -1.14}, "mean_basin_volumes_Å3": {"Fe": 9.7, "Np": 14.1, "O": 13.5}}, "structure": {"cell": {"a": 5.692, "b": 4.952, "c": 6.073, "beta": 114.78}, "sites": [["Fe", "2a", 0, 0, 0], ["Np", "2d", 0.5, 0, 0.5], ["O", "4e", 0.173, 0.1954, 0.3709], ["O", "4e", 0.3424, 0.703, 0.6582]], "relaxed_in": "r²SCAN+U (U = 2.5 eV on Fe and 1 eV on Np)", "starting_structure": "a calculated one from the Alexandria database"}, "ground_state": {"method": "r²SCAN+U", "program": "our DFT code", "energy_above_hull_meV_per_atom": 140, "magnetic_order": "antiferromagnetic"}, "run_times": {"this_property": ["Our DFT code, r²SCAN+U single point with Bader charges (12 atoms, 240 k-points, spin-polarised): 50 s on 16 vCPUs (Intel Xeon)."]}}